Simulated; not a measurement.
{"formula": "Ti2Pd", "space_group": "I4/mmm", "property": "relaxed structure and formation energy", "method": {"name": "r²SCAN", "program": "dft", "known_error": "On alloys and other crystals with few anions or none in our tests, it missed measured formation enthalpies by 0.05 eV per atom and volumes by 1.5% on average."}, "notes": ["A learned potential took the relaxation's first steps, and DFT finished it. No distortion of lower symmetry was looked for, except any that an order of spins or orbitals brings, so the crystal may be unstable against one.", "The hull is built from a list of measured and predicted phases of these elements, in the same method. Most of those were relaxed by a learned potential and then loosely by DFT, which in a few left the potential's cell as it was.", "In our tests the cohesive energies of 22 transition metals missed by 0.4 eV per atom on average, and a compound carries its elements' errors in proportion.", "The states at the Fermi level are averaged over about 0.1 eV."], "structure": {"cell": {"a": 3.102, "c": 9.933}, "sites": [["Ti", "4e", 0, 0, 0.3359], ["Pd", "2a", 0, 0, 0]], "relaxed_in": "r²SCAN", "before_relaxation": {"source": "a measured one from the Crystallography Open Database", "space_group": "I4/mmm", "cell": {"a": 3.09, "c": 10.054}, "sites": [["Ti", "4e", 0, 0, 0.34], ["Pd", "2a", 0, 0, 0]]}}, "values": {"formation_energy_eV_per_atom": -0.453, "energy_above_hull_meV_per_atom": 0, "cohesive_energy_eV_per_atom": 4.94, "band_gap_eV": 0.0, "states_at_fermi_level_per_eV_per_atom": 0.58, "unenhanced_sommerfeld_coefficient_mJ_per_K2_per_mol_of_atoms": 1.36, "density_g_per_cm3": 7.03, "volume_Å3_per_atom": 15.93, "magnetic_order": "none", "dimensions_of_bonding": 3, "is_polar": false, "nearest_neighbours_Å": {"Ti–Pd": 2.73}, "neighbours": {"Ti": "4 Pd at 2.73 Å and 9 Ti (4 at 2.78, 4 at 3.10 and 1 at 3.26 Å)", "Pd": "8 Ti at 2.73 Å and 4 Pd at 3.10 Å"}, "lowest_mixture_of_other_formulas": [{"formula": "Ti5Pd3", "space_group": "P4/mmm", "share_of_atoms": 0.667, "formation_energy_eV_per_atom": -0.462, "structure_is_from": "Alexandria"}, {"formula": "Ti3Pd", "space_group": "Pm-3n", "share_of_atoms": 0.333, "formation_energy_eV_per_atom": -0.342, "structure_is_from": "the Materials Project"}], "energy_above_that_mixture_meV_per_atom": -31}, "measured": ["Measured at an unlisted temperature: a = 3.090 Å and c = 10.054 Å (Transactions of the Metallurgical Society of AIME 224, 195, 1962; COD 1522585). The relaxed volume is 0.4% smaller. In the measured cell, the relaxed fractional coordinates put every atom within 0.05 Å of its measured place.", "Measured: volume 16.00 Å³/atom (diffraction)."], "notes_on_the_results": {"notes": ["The formation energy is relative to ω-Ti (lower in r²SCAN than its usual form) and fcc Pd (ferromagnetic in r²SCAN, unlike the real metal; the moments lower it by about 10 meV per atom).", "Learned potentials relaxed some other structures of this formula and put them higher, and DFT didn't calculate them. The nearest is in space group Fd-3m, and is estimated to lie about 80 meV per atom higher.", "The relaxed crystal is itself among the listed phases, one from the Materials Project, and the Materials Project or the COD lists a sample in its space group.", "No lower state came from starting with parallel spins."]}, "run_times": {"relaxation_and_ground_state": ["r²SCAN single point, 4 runs (3 atoms): from 3 s (800 k-points, light settings) to 9 s (800 k-points, spin-polarised, light settings) on 4 vCPUs (AMD EPYC), summing to 23 s.", "r²SCAN relaxation (3 atoms, 800 k-points, 5 steps): 8 s on 4 vCPUs (AMD EPYC).", "r²SCAN relaxation (3 atoms, 4,608 k-points, 4 steps): 15 s on 16 vCPUs (Intel Xeon).", "r²SCAN single point with band energies (3 atoms, 972 k-points, bands at 349 k-points): 10 s on 4 vCPUs (Intel Xeon).", "Together these used 6.7 vCPU-minutes."]}}